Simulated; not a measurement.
{"formula": "NiRu3Sb8", "space_group": "P2/m", "property": "Mössbauer parameters", "of": {"nucleus": "121Sb"}, "method": {"name": "r²SCAN", "program": "dft", "known_error": "In our tests its isomer shifts missed 16 measured ones by 0.5 mm/s on average, and its quadrupole couplings missed 83 measured ones of various elements, three of them Sb's, by 10% in the median."}, "notes": ["The parameters are for atoms at rest. Velocities are for the γ ray of 37.13 keV. The coupling is eQVzz, for the ground level's tabulated quadrupole moment Q of −543 mb (Stone, IAEA, INDC(NDS)-0833, 2021). A site's number counts its element's sites in the structure's order.", "The hyperfine field rests on the calculated magnetic order, leaves out its orbital and dipolar parts, and isn't given as a value. At Sb in Pd₂MnSb it was 15% too large (Phys. Rev. C 13, OSTI 7362589).", "The isomer shift is against InSb, from the density at the nucleus by a straight line that is fitted to the measured shifts of 16 sites. In our tests that line put InSb itself at +0.47 mm/s, and not at zero. How well it ranks similar crystals hasn't been tested.", "Spin–orbit coupling is left out, which can move the gradients at and beside Sb. In our tests it moved some heavy elements' by next to nothing, and Bi's in Bi₂Se₃ by over half.", "The gradients are those of the magnetic state, whose order, uneven filling of the orbitals or slight distortion can give a site a gradient or an asymmetry that the structure's symmetry forbids."], "caution": "The crystal's structure or ground state is in some doubt; see the notes after the results.", "values": {"sites": {"Sb1": {"isomer_shift_mm_per_s": -0.25, "quadrupole_coupling_mm_per_s": 7.74, "Vzz_1e21_V_per_m2": -17.7, "asymmetry": 0.55, "Vzz_axis": "at 36° to its shortest bond (to Ni)", "contact_hyperfine_field_T": null}, "Sb2": {"isomer_shift_mm_per_s": -0.07, "quadrupole_coupling_mm_per_s": 11.67, "Vzz_1e21_V_per_m2": -26.6, "asymmetry": 0.24, "Vzz_axis": "at 15° to its shortest bond (to Ru)", "contact_hyperfine_field_T": null}, "Sb3": {"isomer_shift_mm_per_s": -0.71, "quadrupole_coupling_mm_per_s": 10.72, "Vzz_1e21_V_per_m2": -24.4, "asymmetry": 0.46, "Vzz_axis": "towards a neighbouring Ru", "contact_hyperfine_field_T": null}, "Sb4": {"isomer_shift_mm_per_s": -0.11, "quadrupole_coupling_mm_per_s": 10.28, "Vzz_1e21_V_per_m2": -23.5, "asymmetry": 0.58, "Vzz_axis": "at 17° to its shortest bond (to Ru)", "contact_hyperfine_field_T": null}}, "mean_isomer_shift_mm_per_s": -0.29}, "structure": {"cell": {"a": 5.875, "b": 3.302, "c": 13.268, "beta": 90.06}, "sites": [["Ni", "1a", 0, 0, 0], ["Ru", "1c", 0, 0, 0.5], ["Ru", "2n", 0.4975, 0.5, 0.2458], ["Sb", "2m", 0.1837, 0, 0.8218], ["Sb", "2m", 0.1875, 0, 0.3199], ["Sb", "2n", 0.3049, 0.5, 0.0674], ["Sb", "2n", 0.3158, 0.5, 0.5719]], "relaxed_in": "r²SCAN", "starting_structure": "a calculated one, made by putting other elements into a structure from the Materials Project or the Crystallography Open Database and relaxing it with the learned potential PET-OMat"}, "ground_state": {"method": "r²SCAN", "program": "dft", "energy_above_hull_meV_per_atom": 25, "magnetic_order": "ferromagnetic", "kind_of_order_is_decided_in_this_method": false}, "notes_on_the_results": {"notes": ["At Sb1 the calculation gives a contact hyperfine field of +5.5 T, counted as positive along the crystal's net spin moment.", "At Sb2 the calculation gives a contact hyperfine field of +4.0 T, counted as positive along the crystal's net spin moment.", "At Sb3 the calculation gives a contact hyperfine field of +8.5 T, counted as positive along the crystal's net spin moment.", "At Sb4 the calculation gives a contact hyperfine field of +2.7 T, counted as positive along the crystal's net spin moment.", "By Löwdin's projections, Sb2's valence shell holds 1.64 s and 3.21 p electrons, of which the p orbital along the axis of Vzz holds 1.22 electrons, and the two across it 1.00 each on average; Sb3's valence shell holds 1.71 s and 3.30 p electrons, of which the p orbital along the axis of Vzz holds 1.23 electrons, and the two across it 1.04 each on average; Sb4's valence shell holds 1.64 s and 3.23 p electrons, of which the p orbital along the axis of Vzz holds 1.21 electrons, and the two across it 1.01 each on average. These counts move charge from anions to cations, so they compare only between sites with like neighbours, and to about 0.03 electron. In our tests such counts followed large changes of a gradient, but not always those of about 10%. In a few test crystals an s electron was worth about −19 mm/s of shift, and a p electron +1.", "The remaining notes are on the crystal's structure and ground state.", "The magnetic order is undecided, since the lowest states are too close to rank with confidence. DFT often gives a metal weak moments that the real one lacks, so this one's may not be real."]}, "run_times": {"this_property": ["r²SCAN single point with electric field gradients, 2 runs (12 atoms, spin-polarised): 80 s (360 k-points) and 2.0 min (720 k-points) on 16 vCPUs (AMD EPYC).", "r²SCAN single point (12 atoms, 384 k-points, spin-polarised): 92 s on 16 vCPUs (AMD EPYC).", "Together these used 78 vCPU-minutes."]}}